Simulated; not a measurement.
{"formula": "Cs2UO2F4", "space_group": "C2/m", "property": "relaxed structure and formation energy", "method": {"name": "r²SCAN", "program": "dft", "known_error": "On compounds of Pa to Cm in our tests, with or without rVV10, it missed over 50 measured formation enthalpies by 0.07 to 0.08 eV per atom and 147 volumes by 2.2% on average. Its competing phases and elements may have used any of our builds. Put on one zero, their energies agreed within 0.13 meV per atom in nine of ten, but about one magnetic run in fifty ended in another state."}, "notes": ["A learned potential took the relaxation's first steps, and DFT finished it. No distortion of lower symmetry was looked for, except any that an order of spins or orbitals brings, so the crystal may be unstable against one.", "The values with spin–orbit coupling rest on a further run, with no atom moved. All the others leave it out. With Pa to Cm we haven't tested the coupling's effect on the formation energy against measurement, and it can differ much between functionals and between programs.", "The hull is built from a list of measured and predicted phases of these elements, in the same method. Most of those were relaxed by a learned potential and then loosely by DFT, which in a few left the potential's cell as it was.", "In our tests the cohesive energies of Th to Cm missed by up to 1 eV per atom.", "The formation energy is relative to bcc Cs, α-U, O₂ molecules and F₂ molecules.", "Our list of phases has no other structure of this formula, so none was compared.", "Uranium has no stable isotope, so this crystal is radioactive.", "Where empty 5f levels set the gap, that in r²SCAN can be far narrower than a hybrid functional's, and we haven't tested it against measurement.", "With spin–orbit coupling a gap in r²SCAN is usually too narrow, so it needn't be nearer the real one than the gap without."], "values": {"formation_energy_eV_per_atom": -3.364, "energy_above_hull_meV_per_atom": 0, "cohesive_energy_eV_per_atom": 5.14, "band_gap_eV": 2.89, "gap_is_direct": false, "least_direct_gap_eV": 2.93, "density_g_per_cm3": 5.51, "volume_Å3_per_atom": 20.5, "magnetic_order": "none", "formation_energy_with_spin_orbit_eV_per_atom": -3.38, "band_gap_with_spin_orbit_eV": 2.61, "least_direct_gap_with_spin_orbit_eV": 2.64, "dimensions_of_bonding": 3, "is_polar": false, "nearest_neighbours_Å": {"U–O": 1.82, "U–F": 2.2, "Cs–F": 3.06}, "neighbours": {"Cs": "8 F at 3.06 to 3.27 Å and 4 O (1 at 3.22, 2 at 3.38 and 1 at 3.52 Å) [CsF₈O₄ anticuboctahedron]", "U": "2 O at 1.82 Å (180° apart) and 4 F at 2.20 Å [UO₂F₄ octahedron, uneven bonds, angles 85 to 95°]", "O": "1 U at 1.82 Å and 4 Cs (1 at 3.22, 2 at 3.38 and 1 at 3.52 Å)", "F": "1 U at 2.20 Å and 4 Cs at 3.06 to 3.27 Å"}, "lowest_mixture_of_other_formulas": [{"formula": "CsU2O4F5", "space_group": "Cmcm", "share_of_atoms": 0.667, "formation_energy_eV_per_atom": -3.48}, {"formula": "CsF", "space_group": "Fm-3m", "share_of_atoms": 0.333, "formation_energy_eV_per_atom": -2.856, "structure_is_from": "the Materials Project"}], "energy_above_that_mixture_meV_per_atom": -91}, "structure": {"cell": {"a": 11.098, "b": 6.678, "c": 4.981, "beta": 91.66}, "sites": [["Cs", "4i", 0.3361, 0, 0.6966], ["U", "2a", 0, 0, 0], ["O", "4i", 0.1317, 0, 0.2252], ["F", "8j", 0.0856, 0.2438, 0.7776]], "relaxed_in": "r²SCAN", "before_relaxation": {"source": "a calculated one, made by putting other elements into a structure from the Materials Project or the Crystallography Open Database and relaxing it with the learned potential PET-OMat", "space_group": "C2/m", "cell": {"a": 11.51, "b": 6.673, "c": 5.197, "beta": 91.8}, "sites": [["Cs", "4i", 0.335, 0, 0.6842], ["U", "2a", 0, 0, 0], ["O", "4i", 0.1277, 0, 0.2242], ["F", "8j", 0.0844, 0.2422, 0.7857]]}}, "notes_on_the_results": {"notes": ["The relaxed crystal is itself among the listed phases, one from Alexandria.", "No moments survive from a start with parallel spins.", "The band gap is indirect, from the zone-boundary point k = (1, 0, 0) to the zone-boundary point k = (1, 0, −0.5). The least direct gap lies at a point near k = (0.86, 0, 0.18). Here k is in the reciprocal axes of the conventional cell."]}, "run_times": {"relaxation_and_ground_state": ["The learned potential PET-OMat, first guess at the structure, which DFT may not use (9 atoms): 10 s on 4 vCPUs (Intel Xeon).", "r²SCAN single point, 3 runs (9 atoms): from 8 s (32 k-points) to 22 s (192 k-points) on 4 vCPUs (Intel Xeon), summing to 51 s.", "r²SCAN relaxation (9 atoms, 48 k-points, 7 steps): 60 s on 4 vCPUs (Intel Xeon).", "r²SCAN single point with band energies, 2 runs (9 atoms, 48 k-points): 13 s (bands at 26 k-points) and 17 s (bands at 103 k-points) on 4 vCPUs (Intel Xeon).", "r²SCAN+SOC single point with band energies, 2 runs (9 atoms, 32 k-points): 10 s (with a search for the band edges over many further k-points) and 12 s (bands at 11 k-points) on 16 vCPUs (Intel Xeon).", "Together these used 16 vCPU-minutes."]}}